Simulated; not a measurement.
{"formula": "Li2Sr3Mg2Bi4", "space_group": "P-3m1", "property": "Bader charges", "method": {"name": "r²SCAN+rVV10, with Bader's analysis of the density", "program": "our DFT code", "known_error": "In our tests on over 100 crystals, our DFT code's and VASP's mean charges of an element differed by 0.01 e in the median, and by about 0.3 e at most, in perchlorates, where our DFT code's match a calculation with all the electrons."}, "notes": ["A Bader charge is not an oxidation state: in a salt it's usually smaller, and in an alloy it also counts how the atoms share the space.", "Our own script averages the atoms' charges, and gives any maximum of the density on a bond between two like atoms of a non-metal or metalloid to those atoms.", "The values leave out spin–orbit coupling.", "The remaining notes are on the crystal's structure and ground state.", "The ground state's two gaps alone don't show whether spin–orbit coupling has inverted the bands.", "Without spin–orbit coupling, the gap in r²SCAN+rVV10 of a compound of Pb, Bi or Po can be far wider than the real one, as it is in PbTe and Bi₂Te₃.", "With spin–orbit coupling a gap in r²SCAN+rVV10 is usually too narrow, unless the bands are inverted, so it needn't be nearer the real one than the gap without."], "values": {"mean_charges_e": {"Li": 0.85, "Sr": 1.39, "Mg": 1.52, "Bi": -2.23}, "mean_basin_volumes_Å3": {"Li": 4.2, "Sr": 21.7, "Mg": 8.5, "Bi": 60.7}}, "structure": {"cell": {"a": 4.831, "c": 16.479}, "sites": [["Li", "2d", "1/3", "2/3", 0.1289], ["Sr", "1a", 0, 0, 0], ["Sr", "2c", 0, 0, 0.2611], ["Mg", "2d", "1/3", "2/3", 0.561], ["Bi", "2d", "1/3", "2/3", 0.3814], ["Bi", "2d", "1/3", "2/3", 0.8702]], "relaxed_in": "r²SCAN+rVV10", "starting_structure": "a calculated one from the Alexandria database"}, "ground_state": {"method": "r²SCAN+rVV10", "program": "our DFT code", "energy_above_hull_meV_per_atom": 8, "magnetic_order": "none"}, "run_times": {"this_property": ["Our DFT code, r²SCAN+rVV10 single point with Bader charges (11 atoms, 144 k-points): 39 s on 4 vCPUs (Intel Xeon)."]}}